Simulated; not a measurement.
{"formula": "CuS", "space_group": "P6_3/mmc", "property": "orbital make-up of the electronic states", "method": {"name": "r²SCAN, with Löwdin's projections of the states", "program": "our DFT code", "known_error": "In our tests on 61 crystals, our DFT code and VASP agreed within 0.05 eV on a centre and 1 point on a share nine times in ten, but another choice of orbitals often changes a share by 10 to 60% of itself, and typically moves a centre by 0.1 eV, or by 0.3 for an early metal's d and 0.7 for a metal's p."}, "notes": ["Our DFT code projects the states on free atoms' orbitals, made orthogonal by Löwdin's method, and our own script averages over energy, so counts and shares are approximate.", "A shell's centre is the mean energy of the middle 80% of its filled states, over all its element's atoms, and its marks are the means around their 10% and 90% points. Its count includes its share of the bonds, so a formally empty shell has one too.", "Energies are from the Fermi level, and states are counted down to −12 eV, or −17 for S 3p. A shell may have gaps between its marks, so its centre is a mean and needn't be a level. Weight in a distant band can pull a mark far out, and the centre too.", "Densities of states are of both spins, and are converged to about 5%, except beside narrow peaks and in dips. Those at the Fermi level are averaged over about 0.1 eV, so beside a steep edge they take in its tail.", "The rest of the states lies in shells that aren't named, such as most elements' outer s, or in no orbital, as between the atoms. Most metals' empty p shells aren't projected on, so their neighbours' counts and shares take in part of that weight.", "The remaining notes are on the crystal's structure and ground state.", "A real form can lie above another if it is made at high pressure or temperature. DFT can also misrank two forms, as r²SCAN puts rutile above anatase, and hcp Co above bcc."], "caution": "The crystal's structure or ground state is in some doubt; see the notes after the results.", "structure": {"cell": {"a": 3.771, "c": 16.34}, "sites": [["Cu", "2c", "1/3", "2/3", 0.25], ["Cu", "4f", "1/3", "2/3", 0.6071], ["S", "2d", "1/3", "2/3", 0.75], ["S", "4e", 0, 0, 0.0643]], "relaxed_in": "r²SCAN", "starting_structure": "a measured one from the Crystallography Open Database"}, "values": {"filled_shells": {"Cu 3d": {"electrons_per_atom": 9.7, "centre_eV": -2.42, "lower_mark_eV": -4.4, "upper_mark_eV": -1.2}, "S 3p": {"electrons_per_atom": 4.7, "centre_eV": -4.55, "lower_mark_eV": -6.8, "upper_mark_eV": -0.9}}, "states_at_the_fermi_level_per_eV_per_atom": 0.28, "mean_states_per_eV_per_atom_in_ranges_from_the_fermi_level": {"−1.5 to 0 eV": 0.81, "−0.3 to 0 eV": 0.33, "0 to 0.3 eV": 0.25, "0 to 1.5 eV": 0.12}, "shares_at_the_fermi_level_percent": {"S 3p": 51, "Cu 3d": 43, "the rest": 6}, "states_at_the_fermi_level_per_eV_per_atom_of_its_element": {"Cu 3d": 0.24, "S 3p": 0.29}}, "ground_state": {"method": "r²SCAN", "program": "our DFT code", "energy_above_hull_meV_per_atom": 8, "magnetic_order": "none"}, "notes_on_the_results": {"notes": ["Within 1.5 eV of the Fermi level the density of states, per eV and atom and averaged over about 0.1 eV, is highest (1.29) at the lower end of that range. Within 1.5 eV of the Fermi level it is lowest (0.006) at +1.15 eV.", "The remaining notes are on the crystal's structure and ground state.", "The crystal lies 8 meV per atom above another structure of this formula, one from our own calculations in space group R-3m."]}, "run_times": {"this_property": ["Our DFT code, r²SCAN single point with density of states (12 atoms, 363 k-points, 1,600-point k-mesh for the density of states): 14 s on 16 vCPUs (AMD EPYC)."]}}